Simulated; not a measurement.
{"formula": "SnO2", "space_group": "P4_2/mnm", "property": "the elastic constants, and the bulk, shear and Young's moduli, in HSE06", "method": {"name": "small strains in HSE06, starting from the crystal as relaxed in HSE06", "program": "dft", "run_in": "HSE06", "as_run": ["The DFT code strained the relaxed crystal in HSE06. Its stresses are corrected for a coarse k-mesh by runs of r²SCAN."], "in_general": "The crystal is relaxed in HSE06, with D3 dispersion if its ground state is in HSE06+D3 or has layers, chains or molecules, and strained slightly along each independent direction, in its magnetic order. Each cell's atoms are relaxed on a coarse k-mesh, and r²SCAN's change of stress on a fine one corrects for that, except in magnetic, correlated or nearly gapless insulators. The moduli are Hill's means at 0 K. The DFT code relaxes the crystal and each strained cell's atoms, and gives the stresses. Our own scripts combine them and fit the constants."}, "notes": ["The DFT code strained the relaxed crystal in HSE06. Its stresses are corrected for a coarse k-mesh by runs of r²SCAN."], "structure": {"cell": {"a": 4.755, "c": 3.189}, "sites": [["Sn", "2a", 0, 0, 0], ["O", "4f", 0.3061, 0.3061, 0]], "relaxed_in": "HSE06", "starting_structure": "a measured one from the Crystallography Open Database"}, "values": {"bulk_modulus_in_HSE06_in_GPa": 211, "shear_modulus_in_HSE06_in_GPa": 101, "Young's_modulus_in_HSE06_in_GPa": 262}, "notes_on_the_results": {"notes": ["Elastic constants in GPa (atoms relaxed under strains of about 1%, x along a and y in the plane of a and b): C₁₁ = 259, C₁₂ = 174, C₁₃ = 156, C₃₃ = 454, C₄₄ = 101, C₆₆ = 206.", "A polycrystal, by Hill's mean: bulk modulus 211 GPa, shear modulus 101 GPa, Young's modulus 262 GPa, Poisson's ratio 0.29.", "Held at the hybrid's lattice and not its own, and with its atoms relaxed, r²SCAN gives a bulk modulus of 214 GPa and a shear modulus of 99.0 GPa."]}, "run_times": {"this_calculation": ["r²SCAN relaxation in a fixed cell for the elastic constants, 5 runs (6 atoms, 250 k-points): from 24 s (3 steps) to 56 s (4 steps) on 4 vCPUs (Intel Xeon), summing to 3.2 min.", "HSE06 relaxation in a fixed cell for the elastic constants, 4 runs (6 atoms, 64 k-points): from 25 s to 2.0 min (both of those: 3 steps) on 16 vCPUs (Intel Xeon), summing to 4.5 min.", "r²SCAN single point for the elastic constants, 8 runs (6 atoms): from 2 s (64 k-points) to 11 s (250 k-points) on 4 vCPUs (Intel Xeon), summing to 45 s.", "Together these used 88 vCPU-minutes."]}}